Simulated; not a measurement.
{"formula": "LiBeP", "space_group": "P4/nmm", "property": "lattice thermal conductivity", "of": {"temperature_K": 600}, "method": {"name": "the phonons' Boltzmann equation with three-phonon, four-phonon and isotope scattering, and wave-like tunnelling between branches, on forces from r²SCAN", "program": "The DFT code, phono3py 4.13 and FourPhonon 1.3, with our own scripts for the force constants", "known_error": "In our test of r²SCAN near 300 K on 7 crystals with such strongly damped phonons, it was typically a factor of 1.4 from the measured value, and mostly too low."}, "notes": ["The conductivity is a mean over directions, for the perfect lattice as it is at 0 K, whether or not that survives to this temperature.", "The force constants were fitted to the forces in 108 randomly displaced supercells, with Born charges found by perturbation theory with r²SCAN.", "The strongest bonds set the cubic forces' share, which says little of a loosely held atom.", "The carriers' medians are weighted by the heat that each mode carries, and that of the free path needn't be the product of the other two. These medians follow whichever modes still carry the heat, so more scattering can raise them.", "The carriers' speed along a direction is only its part that way, and the figures that name no direction are of the mean.", "Branches are counted from the lowest at each wavevector.", "The phonons' mesh has 2,025 wavevectors, and a listed mode's share of the heat is that of all its equivalent wavevectors together. The modes nearest Γ also stand for the longer waves that the mesh misses, so their shares, and those of the lowest frequencies, depend on the mesh. The four-phonon rates are sampled at random, so the lifetime and share of a mode that is scattered mostly that way can be far off.", "Tunnelling between branches is in the conductivity, and is left out of the shares of the heat and of the medians.", "The grains' walls are taken to scatter every phonon. The values by axis within one grain have the bulk crystal's tunnelling.", "Wavevectors q are in the reciprocal axes of the conventional cell.", "The remaining notes are on the crystal's structure and ground state.", "The gap in r²SCAN is typically 20 to 30% too narrow, by our tests."], "caution": "Some of these results are doubtful; see the notes after them.", "structure": {"origin_choice": 2, "cell": {"a": 3.608, "c": 6.003}, "sites": [["Li", "2c", 0.25, 0.25, 0.3535], ["Be", "2a", 0.75, 0.25, 0], ["P", "2c", 0.25, 0.25, 0.783]], "relaxed_in": "r²SCAN", "starting_structure": "a measured one from the Crystallography Open Database"}, "values": {"conductivity_W_per_m_K": 4.0, "conductivity_by_axis_W_per_m_K": {"a": 4.8, "b": 4.8, "c": 2.4}, "isotopically_pure_conductivity_W_per_m_K": 4.0, "conductivity_in_100_nm_grains_W_per_m_K": 3.6, "conductivity_by_axis_within_one_100_nm_grain_W_per_m_K": {"a": 4.3, "b": 4.3, "c": 2.0}, "frequency_below_which_heat_is_carried_in_100_nm_grains_cm-1": {"50%": 152, "90%": 312}, "percent_of_heat_by_the_lowest_three_branches_in_100_nm_grains": 80, "lattice_thermal_diffusivity_mm2_per_s": 1.3, "isochoric_heat_capacity_MJ_per_m3_K": 3.0, "heat_carriers": {"median_free_path_nm": 5.3, "median_speed_km_per_s": 4.5, "median_lifetime_ps": 1.3, "percent_of_heat_capacity_that_carries_half_the_heat": 2.6}, "heat_carriers_along_the_best_direction": {"median_speed_km_per_s": 3.5, "median_lifetime_ps": 1.2, "percent_of_heat_capacity_that_carries_half_the_heat": 1.7}, "heat_carriers_along_the_worst_direction": {"median_speed_km_per_s": 3.3, "median_lifetime_ps": 1.8, "percent_of_heat_capacity_that_carries_half_the_heat": 0.37}, "frequency_below_which_heat_is_carried_cm-1": {"50%": 143, "90%": 304}, "percent_of_heat_by_frequency_cm-1": {"0 to 50": 9, "50 to 100": 23, "100 to 150": 21, "150 to 200": 25, "200 to 250": 9, "250 to 300": 3, "300 to 350": 3, "350 to 400": 1, "400 to 450": 2, "over 450": 4}, "percent_of_heat_by_branch": {"1": 22, "2": 30, "3": 30, "4": 4, "5": 2, "6": 1, "7 to 18": 12}, "modes_that_carry_the_most_heat": [{"branch": 3, "at": "q = (1/15, 0, 0)", "equivalent_wavevectors": 4, "frequency_cm-1": 57, "speed_km_per_s": 9.1, "lifetime_ps": 8.0, "percent_of_heat": 3.6}, {"branch": 2, "at": "q = (1/15, 0, 1/9)", "equivalent_wavevectors": 8, "frequency_cm-1": 48, "speed_km_per_s": 5.3, "lifetime_ps": 11, "percent_of_heat": 2.8}, {"branch": 3, "at": "q = (1/15, 0, 1/9)", "equivalent_wavevectors": 8, "frequency_cm-1": 69, "speed_km_per_s": 8.1, "lifetime_ps": 3.6, "percent_of_heat": 2.2}, {"branch": 3, "at": "q = (0, 0, 1/9)", "equivalent_wavevectors": 2, "frequency_cm-1": 47, "speed_km_per_s": 7.5, "lifetime_ps": 12, "percent_of_heat": 1.8}, {"branch": 2, "at": "q = (1/15, 0, 0)", "equivalent_wavevectors": 4, "frequency_cm-1": 29, "speed_km_per_s": 4.7, "lifetime_ps": 13, "percent_of_heat": 1.6}, {"branch": 2, "at": "q = (1/15, 1/15, 0)", "equivalent_wavevectors": 4, "frequency_cm-1": 54, "speed_km_per_s": 6.0, "lifetime_ps": 9.3, "percent_of_heat": 1.6}, {"branch": 2, "at": "q = (1/15, 1/15, 1/9)", "equivalent_wavevectors": 8, "frequency_cm-1": 61, "speed_km_per_s": 5.8, "lifetime_ps": 5.2, "percent_of_heat": 1.4}, {"branch": 3, "at": "q = (2/15, 1/15, 1/9)", "equivalent_wavevectors": 16, "frequency_cm-1": 120, "speed_km_per_s": 7.9, "lifetime_ps": 1.4, "percent_of_heat": 1.2}], "heat_capacity_weighted_anharmonic_linewidth_percent_of_frequency": 5.9, "that_linewidth_without_four_phonon_scattering_percent": 2.5, "cubic_forces_at_classical_thermal_displacements_percent_of_harmonic": 27, "four_phonon_percent_of_heat_carrying_phonons_scattering": 22, "tunnelling_percent_of_conductivity": 10}, "ground_state": {"method": "r²SCAN", "program": "dft", "energy_above_hull_meV_per_atom": 0, "magnetic_order": "none"}, "notes_on_the_results": {"notes": ["The conductivity would be 42% higher without four-phonon scattering, and 1% lower in the relaxation-time approximation.", "Our own correction for the longest sound waves, which phono3py's mesh samples poorly, gives 7% of the conductivity.", "Tunnelling isn't calculated again for the mean values without four-phonon scattering, with one isotope of each element and in grains, but is held at 0.40 W/(m K).", "By the fitted force constants, the lowest optical mode at Γ is 206 cm⁻¹, moving the atoms mostly perpendicular to c, with 64% of its kinetic energy on P and 31% on Li; and the lowest mode of the waves that double the cell, at Z, is 92 cm⁻¹, moving the atoms mostly perpendicular to c, with 72% of its kinetic energy on P and 24% on Be.", "At 600 K its phonons are strongly damped. Heat then also shifts their frequencies, which is left out, and can change the value by a third or more.", "A separate calculation of its harmonic spectrum, by frozen waves, found no imaginary mode at its own wavevectors."]}, "run_times": {"this_property": ["Drawing of randomly displaced supercells: 2 s on 4 vCPUs (Intel Xeon).", "r²SCAN single point, 108 runs: from 6 s (18 atoms, 30 k-points) to 16 s (30 atoms, 24 k-points) on 4 vCPUs (AMD EPYC), summing to 18 min.", "r²SCAN single point, 4 runs (30 atoms): from 6 s (25 k-points) to 11 s (56 k-points) on 16 vCPUs (AMD EPYC), summing to 34 s.", "r²SCAN DFPT permittivity and Born charges with their ground state (6 atoms, 192 k-points, 1,152-point k-mesh for the density and further k-points of its own for the field's response): 75 s on 4 vCPUs (AMD EPYC 7R43).", "phono3py and FourPhonon, phonon Boltzmann transport with three-phonon scattering and randomly sampled four-phonon processes, after a fit of force constants to given forces (6 atoms, 2,025 three-phonon q-points): 3.5 min on 16 vCPUs (AMD EPYC).", "Together these used 2.4 vCPU-hours."]}}